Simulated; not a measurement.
{"formula": "Y3SiSe2", "space_group": "Immm", "property": "electric field gradients and quadrupole couplings", "method": {"name": "r²SCAN", "program": "dft", "known_error": "In our tests on 74 crystals, 83 quadrupole couplings of various elements lay typically 10% from the measured ones, and within 25% four times in five, though small ones can be far off."}, "notes": ["The gradients are for atoms at rest. Vzz is the tensor's principal value of largest size. A site's number counts its element's sites in the structure's order."], "caution": "Some of these results are doubtful; see the notes after them.", "values": {"sites": {"Y1": {"Vzz_1e21_V_per_m2": -9.15, "asymmetry": 0.02}, "Y2": {"Vzz_1e21_V_per_m2": 3.51, "asymmetry": 0.31}, "Si": {"Vzz_1e21_V_per_m2": 0.98, "asymmetry": 0.37}, "Se": {"Vzz_1e21_V_per_m2": -2.22, "asymmetry": 0.23, "Vzz_axis": "along b (towards a neighbouring Y)"}}}, "structure": {"cell": {"a": 4.107, "b": 5.777, "c": 12.388}, "sites": [["Y", "2a", 0, 0, 0], ["Y", "4i", 0, 0, 0.3432], ["Si", "2d", 0.5, 0, 0.5], ["Se", "4j", 0.5, 0, 0.1693]], "relaxed_in": "r²SCAN", "starting_structure": "a calculated one from the Open Quantum Materials Database"}, "ground_state": {"method": "r²SCAN", "program": "dft", "energy_above_hull_meV_per_atom": 0, "magnetic_order": "none"}, "notes_on_the_results": {"notes": ["By Löwdin's projections, Se's p orbital along the axis of Vzz holds 1.58 electrons, and the two across it 1.57 each on average. These counts move charge from anions to cations, so they compare only between sites with like neighbours, and to about 0.03 electron. In our tests an imbalance of under 0.2 electron followed the gradient poorly.", "At Y1, Y2 and Si, a coarser mesh of k-points may change the gradient by up to a quarter, or by 0.04 × 10²¹ V/m² where it is small."]}, "run_times": {"this_property": ["r²SCAN single point with electric field gradients (6 atoms, 2,880 k-points): 13 s on 16 vCPUs (AMD EPYC).", "r²SCAN single point with electric field gradients (6 atoms, 1,296 k-points): 26 s on 4 vCPUs (AMD EPYC).", "r²SCAN single point (6 atoms, 576 k-points): 17 s on 4 vCPUs (AMD EPYC).", "Together these used 6.3 vCPU-minutes."]}}